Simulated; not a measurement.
{"series": "HfCp2Cl* (Cp is cyclopentadienyl, C5H5), on the clean faces of conductors", "what_changes": "the face", "about": "These values are gathered from the members' own records, and the series may have further members that aren't given here. A pair of members is compared in the methods that have both. The methods disagree on it if two put it in opposite orders, each by more than any stated margin, and it's otherwise too close to tell if one is within that margin. Signs are counted likewise. A percentage is null where the mean size is within the margin. Agreement between methods doesn't show that they're right.", "quantities": [{"quantity": "the energy of Hf(solid) + 10 CH4(g) + HCl(g) → HfCp2Cl* + 15.5 H2(g), in eV", "methods_and_checks": ["Plane-wave PAW DFT. rev-vdW-DF2 made the structures and vibrations, from starts that learned potentials proposed, and r²SCAN+rVV10, optB88-vdW and RPBE are single points on those structures. optB88-vdW is close kin to rev-vdW-DF2, so their agreement shows little, and RPBE has no dispersion, so it binds large fragments too weakly. A star marks what is adsorbed. Each fragment is alone in its cell on a clean face, where a film that grows is crowded and rough. Energies are electronic, with no zero-point energy unless they say so. Against 9 binding energies of H, O and small molecules on Ru, Rh and Ir, derived from measurements, the mean absolute error was 0.33 eV (29% of the mean size) in rev-vdW-DF2, 0.49 (43%) in r²SCAN+rVV10, 0.33 (29%) in optB88-vdW and 0.29 (25%) in RPBE. In rev-vdW-DF2, all of them were too strong. RPBE's error is mostly that of NH₃ and two alkanes, which it binds too weakly or not at all. In rev-vdW-DF2, 7 differences between them of over 0.2 eV (0.61 on average) were 25% off, and 100% had the right sign. So rev-vdW-DF2 missed our pass mark (0.2 eV and 25%, with differences under 50% off and 85% right in sign). Trends between faces are barely tested. No measured case had a halogen, a precursor or a large ligand, or was on Mo or a compound. In all 26 whole reactions that were checked against tabulated enthalpies (of metal halides, carbonyls and RuO₄), all four methods put the way from the gaseous precursor to the film too far uphill, by a mean 1.6 to 1.9 eV a molecule (47% to 57% of the mean size). Their spread doesn't show this error, and how it's shared among the steps is unknown."], "members": [{"member": "HfN(100)", "rev-vdW-DF2": 6.39, "r²SCAN+rVV10": 7.06, "optB88-vdW": 6.04, "RPBE": 10.13}, {"member": "HfSi(210)", "rev-vdW-DF2": 6.57, "r²SCAN+rVV10": 7.67, "optB88-vdW": 6.42, "RPBE": 10.1}], "agreement": {"margin": 0.05, "all methods but RPBE": {"on_each_member's_sign": {"agree": 2, "disagree": 0}, "on_each_pair's_order": {"agree": 1, "disagree": 0}}, "all methods": {"on_each_member's_sign": {"agree": 2, "disagree": 0}, "on_each_pair's_order": {"agree": 0, "disagree": 0, "too_close_to_tell": 1}}, "r²SCAN+rVV10 against rev-vdW-DF2": {"on_each_member's_sign": {"agree": 2, "disagree": 0}, "on_each_pair's_order": {"agree": 1, "disagree": 0}, "mean_difference": 0.885, "mean_absolute_difference_as_percent_of_the_mean_size": 13.7, "mean_absolute_difference_in_changes_between_members_as_percent_of_their_mean_size": 238.9}, "optB88-vdW against rev-vdW-DF2": {"on_each_member's_sign": {"agree": 2, "disagree": 0}, "on_each_pair's_order": {"agree": 1, "disagree": 0}, "mean_difference": -0.25, "mean_absolute_difference_as_percent_of_the_mean_size": 3.9, "mean_absolute_difference_in_changes_between_members_as_percent_of_their_mean_size": 111.1}, "RPBE against rev-vdW-DF2": {"on_each_member's_sign": {"agree": 2, "disagree": 0}, "on_each_pair's_order": {"agree": 0, "disagree": 0, "too_close_to_tell": 1}, "mean_difference": 3.64, "mean_absolute_difference_as_percent_of_the_mean_size": 56.1, "mean_absolute_difference_in_changes_between_members_as_percent_of_their_mean_size": 116.7}}}]}